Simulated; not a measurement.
{"formula": "AgAuF4", "space_group": "I4/mcm", "property": "point defect", "of": {"defect": "Sr on Ag's site"}, "method": {"name": "r²SCAN supercell at one k-point, searched from several starting structures in PBEsol, corrected for its size, and set against HSE06's band edges", "program": "VASP 6.6.1, with our DFT code for the band edges and the permittivity, and pydefect 0.10.1 for the correction", "known_error": "Twenty donors' levels were 0.15 eV from measured ones on average, but the seven deeper than 0.1 eV were 0.4 off and the worst 1.4; formation energies were 0.5 eV off for Schottky and Frenkel pairs, nearly all in halides, and a like calculation of neutral oxygen vacancies was 0.8 eV off."}, "notes": ["Charges from +1 to −3 were calculated, in a supercell of 60 atoms whose images lie 10.5 Å apart. There, at one mean-value k-point, away from Γ, VASP relaxed 17 defect structures with PBEsol, and then, with r²SCAN, the best at each charge that the defect held. A relaxation stops, often at its first step in the second functional, once it is predicted to gain under 4 meV more in the first or 8 meV in the second, and that gain is counted. One that runs out of steps may have up to 50 meV left. The size correction (after Kumagai and Oba) uses a static permittivity of 5.6 to 6.9 by axis.", "The band edges are HSE06's, by our DFT code, 2.7 eV apart. Aligned by the mean electrostatic potential, HSE06's valence-band top lies 0.91 eV below r²SCAN's, and its conduction-band bottom 0.59 eV above r²SCAN's, whose gap is 1.17 eV with the supercell's settings. These values leave out spin–orbit coupling, which narrows the ground state's gap by 0.03 eV. Unless it is said below, a deep level stays put while those edges move, so its depth changes by that edge's shift.", "Only the nearest neighbours are listed, so longer bonds may be left out.", "The remaining notes are on the crystal's structure and ground state.", "r²SCAN puts Cu's and Ag's filled d levels too high, so such a compound's gap is typically 1 to 2 eV too narrow, and can close."], "caution": "Some of these results are doubtful; see the notes after them.", "values": {"stable_charges": null, "transition_levels": null, "formation_energy_with_fermi_level_at_valence_band_top_eV": null, "formation_energy_with_fermi_level_in_mid_gap_eV": null}, "structure": {"cell": {"a": 5.731, "c": 10.746}, "sites": [["Ag", "4a", 0, 0, 0.25], ["Au", "4d", 0, 0.5, 0], ["F", "16l", 0.1709, 0.6709, 0.1277]], "relaxed_in": "r²SCAN", "starting_structure": "a measured one from the Crystallography Open Database"}, "ground_state": {"method": "r²SCAN", "program": "our DFT code", "energy_above_hull_meV_per_atom": 0, "magnetic_order": "none"}, "notes_on_the_results": {"notes": ["The defect's levels aren't settled, since at a charge of −1, −2 and −3 a run didn't finish or didn't settle.", "The study goes on without counting those runs of the defect, so none of the numbers below is settled. That leaves no calculated state at a charge of −3, though one there may be stable. It may lie far lower, so any formation energy below may be far too high, and any charge beyond those that were calculated is a guess. As the Fermi level rises through the gap, the defect's charge goes from +1 to 0. (+1/0) lies 1.76 eV above the valence-band top and 0.90 eV below the conduction-band bottom: its electron traps itself on a single Au (one with 4 F neighbours). That comes from the closed shell's own orbital, counted from the band edge, which avoids the self-interaction that spreads such a carrier. This level moves with that edge, so HSE06's shift is no part of its depth. In our tests an electron that spreads this far over its neighbours came out up to 1 eV deeper than in HSE06, where that charge often wasn't stable.", "At a charge of +1, it has 8 F at 2.50 Å, where Ag had 8 F at 2.50 Å. At a charge of 0 the defect has the trapped electron. 46% of its orbital is on one Au, with 36% in all on four F nearby. The Au's 4 bonds to F, of 1.96 Å, lengthen by 0.10 Å.", "Formation energy, not settled: 0.46 eV with the Fermi level in mid-gap (−0.87 eV at the valence-band top and 0.89 eV at the conduction-band bottom), under the conditions of growth that favour the defect most, with chemical potentials, counted from the elements at 0 K, of −9.32 eV for Sr and −0.93 eV for Ag, in equilibrium with elemental Au, solid SrF₂ from the Materials Project and solid SrAu₂F₈ (structure by analogy). Where the energy is below zero, the defect would form until it had moved the Fermi level.", "At a charge of 0 the defect can capture a hole from the valence-band top, which frees 1.76 eV. Its luminescence isn't settled, since its levels aren't, so these numbers are only for information. The atoms then move, by 1.8 amu^½ Å in mass-weighted distance, and give 0.38 eV to phonons, so the emission peaks at 1.38 eV. Of that relaxation, 0.07 eV is the correction for the cell's size, mostly for the ions' polarisation beyond it. The motion and its forces are only those within the cell. By the forces that set off that motion, the phonons' mean energy is 45 meV, and so the Huang–Rhys factor is 8.4. That makes the band 0.31 eV wide at half its height in the cold, and 0.37 eV at 300 K. The two states' parabolas cross 1.2 eV up, which is the classical barrier to capture without light. Any error in HSE06's gap passes into these energies.", "At a charge of −1, −2 and −3 at least one starting structure didn't settle, or rearranged the whole cell, and is left out. At a charge of −1 the extra electrons spread widely from each of the search's usual starting structures that settled in PBEsol, whose conduction band lies too low. A DX centre isn't ruled out."]}, "run_times": {"this_property": ["Our DFT code, r²SCAN single point, 2 runs (12 atoms): 8 s (75 k-points) and 9 s (245 k-points) on 4 vCPUs (AMD EPYC).", "Our DFT code, HSE06 single point with band energies (12 atoms, 5×5×5 k-mesh, bands at 1 k-point): 54 s on 16 vCPUs (AMD EPYC).", "Our DFT code, r²SCAN single point with band energies (12 atoms, 5×5×5 k-mesh, bands at 4 k-points): 8 s on 4 vCPUs (AMD EPYC).", "Our DFT code, r²SCAN DFPT Γ-point phonons, permittivity and Born charges with their ground state (12 atoms, 147 k-points, further k-points of its own for the field's response): 42 s on 16 vCPUs (AMD EPYC).", "pydefect, finite-size charge corrections, 19 runs: 2 to 3 s each on 4 vCPUs, summing to 49 s.", "Its runs, timed or not, include those on the perfect crystal, and any on an element, but not those behind its hull of competing phases."]}}